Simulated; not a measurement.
{"formula": "Sr2Ir3PdSi4", "space_group": "P-4m2", "property": "orbital make-up of the electronic states", "method": {"name": "r²SCAN, with Löwdin's projections of the states", "program": "our DFT code", "known_error": "In our tests on 61 crystals, our DFT code and VASP agreed within 0.05 eV on a centre and 1 point on a share nine times in ten, but another choice of orbitals often changes a share by 10 to 60% of itself, and typically moves a centre by 0.1 eV, or by 0.3 for an early metal's d and 0.7 for a metal's p."}, "notes": ["Our DFT code projects the states on free atoms' orbitals, made orthogonal by Löwdin's method, and our own script averages over energy, so counts and shares are approximate.", "A shell's centre is the mean energy of the middle 80% of its filled states, over all its element's atoms, and its marks are the means around their 10% and 90% points. Its count includes its share of the bonds, so a formally empty shell has one too.", "Energies are from the Fermi level, and states are counted down to −12 eV, or −17 for Si 3p. A shell may have gaps between its marks, so its centre is a mean and needn't be a level. Weight in a distant band can pull a mark far out, and the centre too.", "Densities of states are of both spins, and are converged to about 5%, except beside narrow peaks and in dips. Those at the Fermi level are averaged over about 0.1 eV, so beside a steep edge they take in its tail.", "The rest of the states lies in shells that aren't named, such as most elements' outer s, or in no orbital, as between the atoms. Most metals' empty p shells aren't projected on, so their neighbours' counts and shares take in part of that weight.", "The empty d shell of Sr is projected on for the shares, and not for the counts.", "The d shell of Sr is wide enough to take in part of the neighbours' states, so its weight at the Fermi level can be too high.", "These states are calculated without spin–orbit coupling, which would split Ir 5d."], "structure": {"cell": {"a": 4.236, "c": 9.923}, "sites": [["Sr", "2g", 0, 0.5, 0.2538], ["Ir", "1a", 0, 0, 0], ["Ir", "2g", 0, 0.5, 0.6244], ["Pd", "1b", 0.5, 0.5, 0], ["Si", "1c", 0.5, 0.5, 0.5], ["Si", "1d", 0, 0, 0.5], ["Si", "2g", 0, 0.5, 0.8732]], "relaxed_in": "r²SCAN", "starting_structure": "a calculated one from the Alexandria database"}, "values": {"filled_shells": {"Ir 5d": {"electrons_per_atom": 8.2, "centre_eV": -3.23, "lower_mark_eV": -5.6, "upper_mark_eV": -1.4}, "Pd 4d": {"electrons_per_atom": 9.3, "centre_eV": -4.19, "lower_mark_eV": -5.9, "upper_mark_eV": -2.5}, "Si 3p": {"electrons_per_atom": 2.9, "centre_eV": -3.89, "lower_mark_eV": -6.5, "upper_mark_eV": -0.6}}, "states_at_the_fermi_level_per_eV_per_atom": 0.59, "mean_states_per_eV_per_atom_in_ranges_from_the_fermi_level": {"−1.5 to 0 eV": 0.42, "−0.3 to 0 eV": 0.52, "0 to 0.3 eV": 0.64, "0 to 1.5 eV": 0.45}, "shares_at_the_fermi_level_percent": {"Si 3p": 32, "Ir 5d": 31, "Sr 4d": 17, "Pd 4d": 7, "the rest": 12}, "states_at_the_fermi_level_per_eV_per_atom_of_its_element": {"Sr 4d": 0.52, "Ir 5d": 0.62, "Pd 4d": 0.39, "Si 3p": 0.48}}, "ground_state": {"method": "r²SCAN", "program": "our DFT code", "energy_above_hull_meV_per_atom": 84, "magnetic_order": "none"}, "notes_on_the_results": {"notes": ["Within 1.5 eV of the Fermi level the density of states, per eV and atom and averaged over about 0.1 eV, is highest (0.66) at +0.25 eV. Within 1.5 eV of the Fermi level it is lowest (0.30) at the upper end of that range."]}, "run_times": {"this_property": ["Our DFT code, r²SCAN single point with density of states, 2 runs (10 atoms, 324 k-points, 1,792-point k-mesh for the density of states): 28 to 32 s each on 16 vCPUs (AMD EPYC).", "Of these, the runs added for the analysis of the shells (methods run: r²SCAN) used 7.5 vCPU-minutes.", "Of these, the runs added for the analysis of the Fermi level (methods run: r²SCAN) used 8.5 vCPU-minutes.", "A calculation may also rest on runs that weren't added for it."]}}